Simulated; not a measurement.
{"formula": "BaSrCaSeO6", "space_group": "F-43m", "property": "elastic stiffness", "method": {"name": "r²SCAN, from the stresses under strains of about 1% with the atoms relaxed, at 0 K", "program": "dft", "known_error": "In our tests of r²SCAN on semiconductors and insulators without moments, the bulk modulus was typically 6% from the measured one (167 crystals), and the shear modulus 4%, mostly too high (57)."}, "notes": ["The constants are the independent ones, in Voigt's notation.", "The first three moduli are a polycrystal's, as Hill's means of Reuss's and Voigt's bounds, and they give the sound speeds and the Debye temperature. The hydrostatic bulk modulus is a single crystal's, in the limit of zero pressure. The minimum conductivity is Cahill's estimate of what vibrations alone would carry in the same solid fully disordered, at high temperature, and isn't the crystal's.", "An elastically stable crystal can still have unstable vibrations.", "The remaining notes are on the crystal's structure and ground state.", "The gap in r²SCAN is typically 20 to 30% too narrow, by our tests."], "caution": "The crystal's structure or ground state is in some doubt; see the notes after the results.", "structure": {"cell": {"a": 8.111}, "sites": [["Ba", "4a", 0, 0, 0], ["Sr", "4b", 0.5, 0.5, 0.5], ["Ca", "4c", 0.25, 0.25, 0.25], ["Se", "4d", 0.75, 0.75, 0.75], ["O", "24g", 0.5273, 0.25, 0.25]], "relaxed_in": "r²SCAN", "starting_structure": "a calculated one from the Materials Project"}, "values": {"bulk_modulus_GPa": 127, "shear_modulus_GPa": 70.5, "young_modulus_GPa": 178, "poisson_ratio": 0.27, "elastically_stable": true, "elastic_constants_GPa": {"C11": 246, "C12": 67.0, "C44": 60.1}, "density_g_per_cm3": 5.48, "hydrostatic_bulk_modulus_GPa": 127, "bulk_modulus_bounds_GPa": [127, 127], "shear_modulus_bounds_GPa": [69.1, 71.8], "universal_anisotropy_index": 0.2, "bulk_over_shear_modulus": 1.8, "young_moduli_along_x_y_z_GPa": [217, 217, 217], "linear_compressibilities_along_x_y_z_per_TPa": [2.63, 2.63, 2.63], "longitudinal_sound_speed_km_per_s": 6.35, "transverse_sound_speed_km_per_s": 3.59, "mean_sound_speed_km_per_s": 3.99, "debye_temperature_K": 501, "minimum_lattice_thermal_conductivity_W_per_m_K": 1.3}, "ground_state": {"method": "r²SCAN", "program": "dft", "energy_above_hull_meV_per_atom": 10, "magnetic_order": "none"}, "notes_on_the_results": {"notes": ["The remaining notes are on the crystal's structure and ground state.", "Learned potentials relaxed some other structures of this formula and put them higher, and DFT didn't calculate them, so one may still be lower."]}, "run_times": {"this_property": ["r²SCAN relaxation in a fixed cell for the elastic constants, 3 runs (10 atoms, 5×5×5 k-mesh): from 8 s (1 step) to 32 s (6 steps) on 4 vCPUs (AMD EPYC), summing to 72 s."]}}